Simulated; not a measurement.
{"material": "amorphous SiO₂/largely crystalline HfO₂ with an oxide layer of 75% Gd and 25% V", "family": "dipole layers between amorphous silica and largely crystalline hafnia", "design": {"dopant": "V", "codopant": "Gd", "share": 75}, "added_cations_1e14_per_cm2": {"Gd": 5.44, "V": 1.81}, "method": "Learned potentials made this structure. NEP89 quenched the two films, and PET-MAD relaxed them, and then, with every mass set to 25 u, melted the middle of the stack at 5000 K, held it at 3200 K for 4.5 ps, cooled it to 1400 K in 9 ps and then to 100 K, and relaxed it. r²SCAN in VASP at 420 eV (PAW, Γ point, dipole correction) then relaxed it for up to 12 steps, towards 0.12 eV/Å. Atoms tagged 0 stayed where the potentials put them, and those tagged 2 moved as one body. A threshold shift is the vacuum step of a blank, which is the same stack with a layer of HfO₂, less this stack's. The learned potential is poor for open 4f shells, so it melted Y in place of Gd, and only the DFT relaxation tells the two apart. There Gd is trivalent, with its 4f electrons held in the core, so their levels are left out of the gap. Our DFT code has no PAW file of Eu, Gd or Yb with 4f in the core, so VASP calculated these cells. The undoped ones are our DFT code's.", "check_against_measurements": "This method missed its check: for six elements, differences between mean shifts were 0.32 V off, where 0.25 was allowed and predicting no change gives 0.44. That supports a large change's direction, and not its size. The other quantities are unchecked. Measured with Gd alone, in other stacks: about −0.35 V from a cap of unknown dose, though +0.11 V without the gate's silicon overlayer (Caraveo-Frescas et al., Applied Physics Letters, 2012). No measured shift was compared for V.", "limits": "There is no silicon channel, gate metal or fixed charge, and the layer was put at the interface by hand. The potentials have no explicit long-range electrostatics. PET-MAD's energies favour large dipoles more than r²SCAN's do, so it probably exaggerates differences between layers. The slab's free faces can set its gap. The melt's height is fixed by an assumed volume for each oxide, which the added thickness mostly repeats.", "note": "This is one small glass. Its step scatters from glass to glass by 0.6 to 1.2 V, depending on the layer, so only the mean of many is a prediction. A state's shares are of its weight inside VASP's PAW spheres, and another division would give other shares.", "zero_of_the_shifts": "The blank only adds HfO₂ to HfO₂, which should shift nothing, yet its vacuum step lies 0.26 ± 0.05 V from that of the stack with no layer, for an unknown cause. So the zero of these shifts is unsure by about that much, and those from the blank were mostly more negative than the measured ones.", "threshold_shift_of_all_cells_V": {"mean": -0.349, "standard_error": 0.066, "cells": 128, "mean_from_the_stack_with_no_layer": -0.084}, "r2SCAN": {"vacuum_step_hafnia_less_silica_eV": -2.126, "slab_gap_eV": 2.186, "highest_filled_state_shares": {"Si": 0.0, "O": 0.92, "Hf": 0.01, "Gd": 0.06, "V": 0.0}, "lowest_empty_state_shares": {"Si": 0.0, "O": 0.16, "Hf": 0.05, "Gd": 0.01, "V": 0.78}, "threshold_shift_V": 0.521, "largest_force_left_eV_per_angstrom": 0.28, "dopants": {"Gd": {"effective_coordination_number": 5.14, "oxygen_bond_angstrom": 2.268, "share_of_its_oxygens_on_Si": 0.5, "share_of_its_oxygens_on_Hf": 0.5}, "V": {"effective_coordination_number": 3.66, "oxygen_bond_angstrom": 1.728, "share_of_its_oxygens_on_Si": 0.0, "share_of_its_oxygens_on_Hf": 0.57}}, "Si_O_Si_bridges": 39, "oxygens_on_one_Si": 18, "O_O_bonds": 0}, "structure_from_the_learned_potentials": {"cell_angstrom": [10.5, 10.5, 30.0], "elements": "Si Si O O Si O O Si O Si Si Si O O O O Si Si O O O O Si O O O O O Si O Si O O O O O Si O Si O Si O O O O O O O O O Si O Si Si Si Si O Si O O O O O Si Si O O O O O O Si O Hf O Hf O O O O O O O O O Hf O Hf Hf O O O O O O Hf Hf O Hf Hf O O O O O O Hf Hf O Hf Hf Hf O O Hf O Hf O O Hf O Hf O O Hf Hf O Hf O O O O O O Hf O O O O Hf O Hf O O O Gd Gd O O O O V V O O O Gd O O O Gd Gd O O O Gd", "tags": "0110000100011010001011010101101001010110101110000001011100011110110101012221211111212112122112121111211222211121222122222222121122211122112211111111111111111111111111", "positions_angstrom": [[4.136, 7.156, 6.58], [9.059, 7.583, 11.454], [7.681, 2.066, 11.034], [8.192, 3.64, 8.898], [0.783, 10.255, 6.232], [3.46, 0.611, 9.264], [5.888, 6.121, 8.799], [7.144, 5.364, 11.816], [10.328, 5.417, 8.177], [1.398, 2.364, 6.725], [1.23, 7.497, 6.151], [4.451, 5.508, 16.955], [10.048, 6.747, 12.443], [1.045, 3.868, 6.302], [3.041, 1.296, 11.942], [9.166, 0.664, 9.097], [3.33, 0.616, 7.657], [4.938, 7.411, 9.195], [1.094, 6.274, 14.647], [4.761, 0.127, 7.117], [8.013, 3.074, 14.63], [6.975, 5.224, 13.444], [5.347, 4.935, 7.776], [4.793, 2.484, 10.556], [4.253, 4.158, 8.686], [7.57, 5.356, 16.113], [7.31, 9.97, 7.333], [3.257, 4.704, 11.079], [7.888, 4.7, 14.698], [4.71, 5.647, 6.461], [8.567, 3.224, 10.425], [0.608, 2.029, 8.106], [0.932, 1.259, 5.596], [0.861, 0.496, 10.464], [3.703, 7.352, 8.139], [5.822, 4.789, 11.073], [5.804, 9.42, 7.401], [5.689, 2.022, 15.072], [10.082, 6.522, 14.058], [8.168, 1.87, 6.951], [0.053, 1.414, 9.494], [9.794, 10.191, 6.828], [8.893, 9.101, 12.044], [7.547, 0.53, 13.716], [2.516, 6.652, 12.5], [0.265, 6.257, 5.708], [1.03, 7.616, 7.78], [5.348, 8.243, 6.333], [2.071, 10.156, 7.25], [5.714, 8.797, 8.905], [7.937, 3.423, 7.325], [10.151, 2.726, 10.449], [8.584, 0.428, 7.575], [4.075, 1.012, 10.752], [4.56, 4.028, 10.324], [2.782, 6.349, 10.977], [6.418, 3.913, 7.148], [10.377, 4.962, 6.615], [2.784, 7.264, 5.723], [3.25, 8.337, 16.428], [1.512, 6.45, 9.981], [8.457, 4.542, 11.345], [7.269, 2.542, 18.163], [0.256, 6.779, 8.946], [7.2, 1.659, 14.833], [7.537, 6.917, 11.464], [2.973, 2.084, 7.027], [9.619, 7.47, 9.891], [0.846, 8.879, 5.381], [1.005, 3.69, 13.196], [8.918, 4.305, 6.37], [8.555, 1.98, 17.374], [3.437, 0.315, 24.555], [10.056, 7.312, 23.092], [5.923, 2.063, 22.792], [5.704, 3.475, 19.027], [5.92, 5.562, 22.799], [10.478, 1.35, 14.221], [2.944, 0.305, 15.161], [9.576, 3.665, 20.531], [4.573, 7.246, 20.982], [1.314, 5.306, 19.884], [0.671, 9.061, 22.799], [4.152, 7.181, 10.575], [0.669, 5.563, 22.805], [1.874, 6.5, 16.476], [6.905, 3.391, 20.671], [2.144, 2.063, 24.184], [3.687, 9.076, 20.488], [8.685, 3.811, 24.56], [8.646, 2.068, 22.596], [1.491, 0.106, 17.412], [5.031, 10.358, 16.627], [3.399, 2.07, 22.6], [9.884, 0.447, 20.999], [10.056, 3.813, 23.089], [3.236, 1.862, 20.37], [0.874, 9.199, 15.016], [7.375, 6.671, 17.653], [0.23, 3.994, 18.747], [5.921, 9.062, 22.796], [0.755, 7.667, 17.508], [9.366, 5.739, 18.675], [3.397, 9.061, 22.603], [3.434, 3.812, 24.558], [8.643, 5.562, 22.603], [2.142, 5.561, 24.188], [0.365, 3.127, 15.035], [6.918, 8.612, 17.108], [8.461, 9.097, 20.493], [2.142, 9.061, 24.187], [0.575, 0.356, 19.183], [8.685, 0.315, 24.55], [8.684, 7.312, 24.562], [7.392, 9.061, 24.184], [9.702, 7.292, 21.048], [10.06, 0.313, 23.083], [6.244, 3.811, 24.609], [3.394, 5.562, 22.602], [7.393, 2.063, 24.18], [3.434, 7.312, 24.557], [4.809, 0.313, 23.085], [6.246, 0.314, 24.61], [0.994, 3.811, 24.616], [0.34, 7.176, 19.364], [7.391, 5.561, 24.187], [10.014, 9.112, 19.198], [8.29, 1.898, 20.51], [0.996, 0.314, 24.61], [0.994, 7.314, 24.619], [6.243, 7.313, 24.612], [1.414, 2.371, 19.388], [4.548, 0.378, 21.016], [2.265, 3.027, 15.402], [4.806, 3.812, 23.084], [8.646, 9.059, 22.601], [4.118, 3.906, 20.551], [6.458, 5.348, 18.898], [0.672, 2.064, 22.796], [4.806, 7.31, 23.086], [4.289, 1.975, 18.711], [3.237, 5.834, 20.296], [7.561, 7.595, 19.564], [2.215, 0.026, 20.256], [8.117, 1.012, 16.13], [7.242, 0.121, 11.546], [1.053, 1.691, 12.258], [1.084, 4.821, 17.139], [4.949, 3.994, 17.13], [4.716, 8.924, 18.78], [5.454, 6.769, 16.902], [2.111, 9.695, 16.023], [5.17, 8.828, 17.151], [9.489, 5.005, 14.417], [5.222, 10.474, 11.164], [2.174, 7.695, 20.142], [8.053, 5.453, 20.492], [3.573, 5.599, 15.589], [9.717, 3.042, 16.944], [9.308, 1.312, 18.663], [3.994, 1.945, 16.334], [9.337, 9.777, 14.395], [9.185, 7.648, 14.748], [7.305, 0.192, 20.41], [3.444, 5.884, 18.224], [2.735, 4.878, 13.61]]}, "structure_after_r2SCAN": {"cell_angstrom": [10.5, 10.5, 30.0], "elements": "Si Si O O Si O O Si O Si Si Si O O O O Si Si O O O O Si O O O O O Si O Si O O O O O Si O Si O Si O O O O O O O O O Si O Si Si Si Si O Si O O O O O Si Si O O O O O O Si O Hf O Hf O O O O O O O O O Hf O Hf Hf O O O O O O Hf Hf O Hf Hf O O O O O O Hf Hf O Hf Hf Hf O O Hf O Hf O O Hf O Hf O O Hf Hf O Hf O O O O O O Hf O O O O Hf O Hf O O O Gd Gd O O O O V V O O O Gd O O O Gd Gd O O O Gd", "tags": "0110000100011010001011010101101001010110101110000001011100011110110101012221211111212112122112121111211222211121222122222222121122211122112211111111111111111111111111", "positions_angstrom": [[4.136, 7.156, 6.58], [8.961, 7.483, 11.377], [7.645, 2.023, 10.984], [8.192, 3.64, 8.898], [0.783, 10.255, 6.232], [3.46, 0.611, 9.264], [5.888, 6.121, 8.799], [7.024, 5.354, 11.704], [10.328, 5.417, 8.177], [1.398, 2.364, 6.725], [1.23, 7.497, 6.151], [4.16, 4.958, 16.584], [9.834, 6.558, 12.383], [1.045, 3.868, 6.302], [3.071, 1.503, 11.923], [9.166, 0.664, 9.097], [3.33, 0.616, 7.657], [4.938, 7.411, 9.195], [0.799, 5.812, 14.414], [4.761, 0.127, 7.117], [7.547, 2.781, 14.214], [6.76, 5.211, 13.31], [5.347, 4.935, 7.776], [4.871, 2.439, 10.469], [4.253, 4.158, 8.686], [7.2, 4.856, 15.924], [7.31, 9.97, 7.333], [3.162, 4.599, 10.954], [7.566, 4.383, 14.452], [4.71, 5.647, 6.461], [8.551, 3.198, 10.416], [0.608, 2.029, 8.106], [0.932, 1.259, 5.596], [0.79, 0.473, 10.549], [3.703, 7.352, 8.139], [5.714, 4.789, 10.986], [5.804, 9.42, 7.401], [5.213, 1.668, 14.554], [9.775, 6.199, 13.967], [8.168, 1.87, 6.951], [0.062, 1.457, 9.547], [9.794, 10.191, 6.828], [8.836, 8.98, 12.004], [7.237, 0.245, 13.342], [2.467, 6.384, 12.517], [0.265, 6.257, 5.708], [1.03, 7.616, 7.78], [5.348, 8.243, 6.333], [2.071, 10.156, 7.25], [5.714, 8.797, 8.905], [7.937, 3.423, 7.325], [10.119, 2.782, 10.381], [8.584, 0.428, 7.575], [4.073, 1.034, 10.74], [4.518, 3.963, 10.278], [2.764, 6.288, 10.973], [6.418, 3.913, 7.148], [10.377, 4.962, 6.615], [2.784, 7.264, 5.723], [2.862, 7.848, 15.89], [1.49, 6.471, 9.996], [8.344, 4.518, 11.321], [6.851, 2.043, 18.042], [0.256, 6.779, 8.946], [6.746, 1.37, 14.387], [7.407, 6.902, 11.328], [2.973, 2.084, 7.027], [9.574, 7.448, 9.847], [0.846, 8.879, 5.381], [0.6, 3.11, 13.003], [8.918, 4.305, 6.37], [8.036, 1.552, 17.053], [2.879, -0.168, 24.131], [9.499, 6.83, 22.668], [5.365, 1.58, 22.368], [5.23, 3.065, 18.756], [5.363, 5.079, 22.375], [10.069, 0.952, 14.406], [2.493, -0.083, 14.543], [9.13, 3.151, 20.116], [4.096, 6.771, 20.577], [0.895, 4.821, 19.444], [0.114, 8.578, 22.375], [4.128, 7.14, 10.573], [0.111, 5.081, 22.381], [1.609, 5.897, 16.193], [6.446, 2.947, 20.357], [1.586, 1.581, 23.76], [3.206, 8.587, 20.066], [8.127, 3.329, 24.136], [8.088, 1.585, 22.172], [1.067, -0.466, 16.906], [4.52, 9.89, 16.167], [2.841, 1.587, 22.176], [9.39, -0.055, 20.556], [9.498, 3.33, 22.664], [2.73, 1.362, 19.962], [0.532, 8.744, 14.418], [6.935, 6.292, 17.272], [-0.228, 3.525, 18.376], [5.364, 8.579, 22.372], [0.501, 7.115, 17.156], [8.994, 5.296, 18.282], [2.839, 8.578, 22.179], [2.877, 3.329, 24.134], [8.085, 5.079, 22.179], [1.585, 5.079, 23.764], [-0.003, 2.834, 14.888], [6.46, 8.197, 16.663], [8.036, 8.662, 20.076], [1.585, 8.578, 23.763], [0.133, -0.149, 18.667], [8.127, -0.168, 24.126], [8.126, 6.83, 24.138], [6.834, 8.578, 23.76], [9.233, 6.839, 20.637], [9.502, -0.17, 22.659], [5.686, 3.328, 24.185], [2.836, 5.079, 22.178], [6.836, 1.581, 23.756], [2.876, 6.829, 24.132], [4.252, -0.17, 22.661], [5.688, -0.168, 24.185], [0.436, 3.328, 24.191], [-0.087, 6.715, 18.97], [6.834, 5.078, 23.762], [9.591, 8.612, 18.748], [7.795, 1.417, 20.06], [0.439, -0.169, 24.186], [0.436, 6.832, 24.195], [5.686, 6.83, 24.188], [0.934, 1.853, 18.938], [4.024, -0.115, 20.604], [1.936, 2.532, 15.035], [4.248, 3.329, 22.66], [8.088, 8.576, 22.177], [3.66, 3.416, 20.253], [5.981, 4.918, 18.53], [0.114, 1.582, 22.372], [4.249, 6.828, 22.662], [3.836, 1.558, 18.372], [2.784, 5.347, 19.928], [7.127, 7.17, 19.144], [1.744, -0.484, 19.766], [7.492, 0.708, 15.782], [7.24, -0.014, 11.125], [1.178, 0.902, 12.657], [0.667, 4.191, 16.679], [4.697, 3.462, 16.772], [4.171, 8.418, 18.326], [5.049, 6.306, 16.511], [1.744, 9.218, 15.458], [4.691, 8.345, 16.697], [9.181, 4.652, 14.251], [5.138, 10.421, 11.156], [1.729, 7.178, 19.782], [7.622, 4.991, 20.057], [3.254, 5.011, 15.246], [9.147, 2.677, 16.69], [8.851, 0.719, 18.192], [3.622, 1.499, 15.957], [8.854, 9.472, 14.322], [8.85, 7.247, 14.753], [6.836, -0.288, 19.995], [3.102, 5.291, 17.852], [2.424, 4.304, 13.213]]}, "run_times": ["melt and quench of 2 cells with the learned potential PET-MAD, 64 runs (166 atoms): 2,123 to 7,068 s each on 4 vCPUs (AMD EPYC, Intel Xeon).", "r²SCAN relaxation in VASP, 128 runs (166 atoms): 1,186 to 7,533 s each on 16 vCPUs (AMD EPYC, Intel Xeon).", "HSE06 single point in VASP, 4 runs (166 atoms): 1,596 to 2,105 s each on 16 vCPUs (AMD EPYC)."]}